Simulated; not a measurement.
{"formula": "GdDyZn2As2O2", "space_group": "P4mm", "property": "relaxed structure and formation energy", "method": {"name": "r²SCAN", "program": "our DFT code", "known_error": "On compounds of trivalent lanthanides with 4f in the core in our tests, it missed measured volumes by 1.5% and five formation enthalpies by 0.1 eV per atom on average. Its competing phases and elements may have used any of our builds. Put on one zero, their energies agreed within 0.13 meV per atom in nine of ten, but about one magnetic run in fifty ended in another state."}, "notes": ["A learned potential took the relaxation's first steps, and DFT finished it. No distortion of lower symmetry was looked for, except any that an order of spins or orbitals brings, so the crystal may be unstable against one.", "The hull is built from a list of measured and predicted phases of these elements, in the same method. Most of those were relaxed by a learned potential and then loosely by DFT, which in a few left the potential's cell as it was.", "A label such as As1 counts that element's sites, in the structure's order.", "Our list of phases has no other structure of this formula, so none was compared.", "Dy is calculated as trivalent, with its 4f electrons held in the core, so their moment and levels are left out. Its PAW file is pslibrary's, regenerated with an added f projector that was set by agreement with VASP.", "Holding 4f in the core leaves false steps in formation energy from one lanthanide to the next. In our tests against measurement, and relative to La₂O₃, the sesquioxides in plain r²SCAN are bound too weakly by 0.4 eV for each Pr, 0.25 for Nd and 0.1 for Sm, and too strongly by up to 0.1 for Tb to Er and 0.2 for Tm. Gd's and Lu's, with 4f in the valence, are 0.15 and 0.2 too weak on that scale. The steps are smaller in alloys. The energy above the hull mostly cancels these steps. A frozen 4f shell overstates the lanthanides' contraction. In our r²SCAN tests against measured cells, insulators' volumes were typically 2% too large with Pr or Nd and 1 to 2% too small with Dy to Tm, against 0.5% too large with Y, La or Lu.", "Its gap is called direct or indirect in the zone of the magnetic cell, which is twice as large as the crystal's primitive cell and folds its bands.", "The gap in r²SCAN is typically 20 to 30% too narrow, by our tests.", "r²SCAN can choose the wrong magnetic order, or give one to a crystal that really has none."], "structure": {"cell": {"a": 3.948, "c": 8.89}, "sites": [["Gd", "1a", 0, 0, 0], ["Dy", "1b", 0.5, 0.5, 0.2485], ["Zn", "2c", 0.5, 0, 0.6254], ["As", "1a", 0, 0, 0.4463], ["As", "1b", 0.5, 0.5, 0.8053], ["O", "2c", 0.5, 0, 0.1285]], "relaxed_in": "r²SCAN", "before_relaxation": {"source": "a calculated one from the Open Quantum Materials Database", "space_group": "P4mm", "cell": {"a": 3.962, "c": 8.913}, "sites": [["Gd", "1a", 0, 0, 0], ["Dy", "1b", 0.5, 0.5, 0.2479], ["Zn", "2c", 0.5, 0, 0.6248], ["As", "1a", 0, 0, 0.4426], ["As", "1b", 0.5, 0.5, 0.808], ["O", "2c", 0.5, 0, 0.1268]]}}, "values": {"formation_energy_eV_per_atom": -2.031, "energy_above_hull_meV_per_atom": 1, "band_gap_eV": 1.49, "gap_is_direct": true, "least_direct_gap_eV": 1.49, "density_g_per_cm3": 7.58, "volume_Å3_per_atom": 17.32, "magnetic_order_without_the_4f_moments_of_Dy": "antiferromagnetic", "kind_of_order_is_decided_in_this_method": true, "net_moment_without_the_4f_moments_of_Dy_μB_per_formula_unit": 0.0, "dimensions_of_bonding": 3, "is_polar": true, "nearest_neighbours_Å": {"Dy–O": 2.24, "Gd–O": 2.28, "Zn–As": 2.54}, "neighbours": {"Gd": "4 O at 2.28 Å and 4 As at 3.28 Å [1 more As at 3.97 Å]", "Dy": "4 O at 2.24 Å and 4 As at 3.30 Å [1 more As at 3.94 Å]", "Zn": "4 As at 2.54 Å and 4 Zn at 2.79 Å [ZnAs₄ tetrahedron, angles 102 to 113°]", "As1": "4 Zn at 2.54 Å and 4 Dy at 3.30 Å", "As2": "4 Zn at 2.54 Å and 4 Gd at 3.28 Å", "O": "2 Dy at 2.24 Å and 2 Gd at 2.28 Å"}, "shortest_distances_of_other_pairs_Å": {"Gd–Dy": 3.56, "Gd–Zn": 3.87, "Dy–Zn": 3.89, "Gd–Gd": 3.95, "Dy–Dy": 3.95}, "lowest_mixture_of_other_formulas": [{"formula": "DyZnAsO", "space_group": "P4/nmm", "share_of_atoms": 0.5, "formation_energy_eV_per_atom": -2.063, "structure_is_by_analogy": true}, {"formula": "GdZnAsO", "space_group": "P4/nmm", "share_of_atoms": 0.5, "formation_energy_eV_per_atom": -2.002, "structure_is_from": "the Materials Project"}], "energy_above_that_mixture_meV_per_atom": 1}, "notes_on_the_results": {"notes": ["Through its 4 As and 4 O, Gd shares faces with 4 Gd, edges with 4 Dy and 4 Zn, and corners with 4 Gd and 8 Zn. Through its 4 As and 4 O, Dy shares faces with 4 Dy, edges with 4 Gd and 4 Zn, and corners with 4 Dy and 8 Zn. Through its 4 As, Zn shares edges with 2 Gd, 2 Dy and 4 Zn, and corners with 4 Gd, 4 Dy and 4 Zn (Zn–As–Zn 102°).", "The formation energy is relative to ferromagnetic hcp Gd, hcp Dy (taken without spin, though weak 5d moments would lower that metal by about 20 meV per atom in r²SCAN with 4f frozen), hcp Zn, black As (not its usual form) and O₂ molecules."]}, "run_times": {"relaxation_and_ground_state": ["The learned potential PET-OMat, first guess at the structure, which DFT may not use (8 atoms): 9 s on 4 vCPUs (Intel Xeon).", "Our DFT code, r²SCAN single point, 10 runs (spin-polarised): from 14 s (8 atoms, 64 k-points, light settings) to 74 s (16 atoms, 150 k-points) on 4 vCPUs (Intel Xeon), summing to 5.5 min.", "Our DFT code, r²SCAN relaxation (8 atoms, 64 k-points, spin-polarised, 5 steps): 26 s on 4 vCPUs (Intel Xeon).", "Our DFT code, r²SCAN single point with band energies, 3 runs (16 atoms, 150 k-points, spin-polarised): from 13 s (bands at 6 k-points) to 46 s (bands at 43 k-points) on 16 vCPUs, summing to 92 s.", "Together these used 49 vCPU-minutes."]}}